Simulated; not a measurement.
{"formula": "Ti2Ir2BiAs", "space_group": "Pm", "property": "electric field gradients and quadrupole couplings", "method": {"name": "r²SCAN", "program": "dft", "known_error": "These runs use's own PAW data, which differ from the ground state's."}, "notes": ["Spin–orbit coupling is left out, which can move the gradients at and beside Ir and Bi. In our tests it moved some heavy elements' by next to nothing, and Bi's in Bi₂Se₃ by over half.", "The remaining notes are on the crystal's structure and ground state.", "With spin–orbit coupling a gap in r²SCAN is usually too narrow, so it needn't be nearer the real one than the gap without."], "caution": "Some of these results are doubtful; see the notes after them.", "structure": {"cell": {"a": 10.539, "b": 4.289, "c": 10.606, "beta": 109.55}, "sites": [["Ti", "1a", 0, 0, 0], ["Ti", "1a", 0.2403, 0, 0.7553], ["Ti", "1a", 0.489, 0, 0.5099], ["Ti", "1a", 0.748, 0, 0.2739], ["Ti", "1b", 0.1194, 0.5, 0.3985], ["Ti", "1b", 0.3729, 0.5, 0.1353], ["Ti", "1b", 0.6128, 0.5, 0.8787], ["Ti", "1b", 0.8736, 0.5, 0.635], ["Ir", "1a", 0.0018, 0, 0.7563], ["Ir", "1a", 0.238, 0, 0.5174], ["Ir", "1a", 0.5071, 0, 0.2729], ["Ir", "1a", 0.7437, 0, 0.0078], ["Ir", "1b", 0.1239, 0.5, 0.1172], ["Ir", "1b", 0.3595, 0.5, 0.8732], ["Ir", "1b", 0.604, 0.5, 0.6242], ["Ir", "1b", 0.8728, 0.5, 0.4009], ["Bi", "1a", 0.2441, 0, 0.2622], ["Bi", "1a", 0.4926, 0, 0.0118], ["Bi", "1a", 0.7433, 0, 0.7555], ["Bi", "1b", 0.8746, 0.5, 0.1407], ["As", "1a", 0.9938, 0, 0.5134], ["As", "1b", 0.1202, 0.5, 0.8783], ["As", "1b", 0.3651, 0.5, 0.6342], ["As", "1b", 0.6203, 0.5, 0.39]], "relaxed_in": "r²SCAN", "starting_structure": "a calculated one from the Open Quantum Materials Database"}, "values": {"sites": {"Ti1": {"Vzz_1e21_V_per_m2": 0.48, "asymmetry": 0.95, "isotope": "49Ti", "quadrupole_coupling_size_MHz": 2.87, "highest_NQR_line_MHz": 0.556}, "Ti2": {"Vzz_1e21_V_per_m2": -0.181, "asymmetry": 0.59, "isotope": "49Ti", "quadrupole_coupling_size_MHz": 1.08, "highest_NQR_line_MHz": 0.223}, "Ti3": {"Vzz_1e21_V_per_m2": -0.64, "asymmetry": 0.94, "isotope": "49Ti", "quadrupole_coupling_size_MHz": 3.8, "highest_NQR_line_MHz": 0.737}, "Ti4": {"Vzz_1e21_V_per_m2": 0.91, "asymmetry": 0.9, "isotope": "49Ti", "quadrupole_coupling_size_MHz": 5.42, "highest_NQR_line_MHz": 1.06}, "Ti5": {"Vzz_1e21_V_per_m2": 2.62, "asymmetry": 0.13, "isotope": "49Ti", "quadrupole_coupling_size_MHz": 15.6, "highest_NQR_line_MHz": 3.34}, "Ti6": {"Vzz_1e21_V_per_m2": -0.68, "asymmetry": 0.22, "isotope": "49Ti", "quadrupole_coupling_size_MHz": 4.09, "highest_NQR_line_MHz": 0.872}, "Ti7": {"Vzz_1e21_V_per_m2": 0.163, "asymmetry": 0.69, "isotope": "49Ti", "quadrupole_coupling_size_MHz": 0.974, "highest_NQR_line_MHz": 0.198}, "Ti8": {"Vzz_1e21_V_per_m2": 1.08, "asymmetry": 0.37, "isotope": "49Ti", "quadrupole_coupling_size_MHz": 6.48, "highest_NQR_line_MHz": 1.37}, "Ir1": {"Vzz_1e21_V_per_m2": 4.5, "asymmetry": 0.53, "isotope": "191Ir", "quadrupole_coupling_size_MHz": 88.7, "highest_NQR_line_MHz": 46.4}, "Ir2": {"Vzz_1e21_V_per_m2": 4.01, "asymmetry": 0.72, "isotope": "191Ir", "quadrupole_coupling_size_MHz": 79.2, "highest_NQR_line_MHz": 42.9}, "Ir3": {"Vzz_1e21_V_per_m2": -6.14, "asymmetry": 0.69, "isotope": "191Ir", "quadrupole_coupling_size_MHz": 121, "highest_NQR_line_MHz": 65.2}, "Ir4": {"Vzz_1e21_V_per_m2": 3.37, "asymmetry": 0.01, "isotope": "191Ir", "quadrupole_coupling_size_MHz": 66.6, "highest_NQR_line_MHz": 33.3}, "Ir5": {"Vzz_1e21_V_per_m2": -0.78, "asymmetry": 0.49, "isotope": "191Ir", "quadrupole_coupling_size_MHz": 15.4, "highest_NQR_line_MHz": 7.99}, "Ir6": {"Vzz_1e21_V_per_m2": -6.59, "asymmetry": 0.75, "isotope": "191Ir", "quadrupole_coupling_size_MHz": 130, "highest_NQR_line_MHz": 70.9}, "Ir7": {"Vzz_1e21_V_per_m2": -5.51, "asymmetry": 0.61, "isotope": "191Ir", "quadrupole_coupling_size_MHz": 109, "highest_NQR_line_MHz": 57.6}, "Ir8": {"Vzz_1e21_V_per_m2": 4.7, "asymmetry": 0.35, "isotope": "191Ir", "quadrupole_coupling_size_MHz": 92.7, "highest_NQR_line_MHz": 47.3}, "Bi1": {"Vzz_1e21_V_per_m2": 7.37, "asymmetry": 0.01, "Vzz_axis": "at 89° to its shortest bond (to Ir)", "isotope": "209Bi", "quadrupole_coupling_size_MHz": 75.2, "highest_NQR_line_MHz": 12.5}, "Bi2": {"Vzz_1e21_V_per_m2": 8.25, "asymmetry": 0.84, "Vzz_axis": "at 80° to its shortest bond (to Ir)", "isotope": "209Bi", "quadrupole_coupling_size_MHz": 84.2, "highest_NQR_line_MHz": 13.2}, "Bi3": {"Vzz_1e21_V_per_m2": -3.24, "asymmetry": 0.69, "Vzz_axis": "at 14° to its shortest bond (to Ir)", "isotope": "209Bi", "quadrupole_coupling_size_MHz": 33.0, "highest_NQR_line_MHz": 5.29}, "Bi4": {"Vzz_1e21_V_per_m2": 10.4, "asymmetry": 0.54, "Vzz_axis": "towards a neighbouring Ir", "isotope": "209Bi", "quadrupole_coupling_size_MHz": 106, "highest_NQR_line_MHz": 17.2}, "As1": {"Vzz_1e21_V_per_m2": -1.49, "asymmetry": 0.57, "isotope": "75As", "quadrupole_coupling_size_MHz": 11.2, "highest_NQR_line_MHz": 5.9}, "As2": {"Vzz_1e21_V_per_m2": -2.6, "asymmetry": 0.23, "isotope": "75As", "quadrupole_coupling_size_MHz": 19.5, "highest_NQR_line_MHz": 9.84}, "As3": {"Vzz_1e21_V_per_m2": 2.18, "asymmetry": 0.35, "isotope": "75As", "quadrupole_coupling_size_MHz": 16.4, "highest_NQR_line_MHz": 8.37}, "As4": {"Vzz_1e21_V_per_m2": 2.79, "asymmetry": 0.62, "isotope": "75As", "quadrupole_coupling_size_MHz": 21.0, "highest_NQR_line_MHz": 11.1}}}, "ground_state": {"method": "r²SCAN", "program": "dft", "energy_above_hull_meV_per_atom": 69, "magnetic_order": "none"}, "notes_on_the_results": {"notes": ["The gradients are for atoms at rest. Vzz is the tensor's principal value of largest size. A coupling is the size of eQVzz/h, for the isotope's tabulated quadrupole moment Q (Stone, IAEA, INDC(NDS)-0833, 2021, and for Bi arXiv:2503.19488). A site's number counts its element's sites in the structure's order.", "By Löwdin's projections in the DFT code, Bi1's p orbital along the axis of Vzz holds 1.21 electrons, and the two across it 1.23 each on average; Bi2's p orbital along the axis of Vzz holds 1.21 electrons, and the two across it 1.22 each on average; Bi4's p orbital along the axis of Vzz holds 1.21 electrons, and the two across it 1.23 each on average. These counts move charge from anions to cations, so they compare only between sites with like neighbours, and to about 0.03 electron. In our tests an imbalance of under 0.2 electron followed the gradient poorly.", "The gradient at Ir1, Ir2, Ir3, Ir4, Ir5, Ir6, Ir7 and Ir8 is less sure than the known error says.", "Where the asymmetry is near 1, Vzz's sign and axis say little.", "The remaining notes are on the crystal's structure and ground state.", "The ground state's band edges weren't searched for again with spin–orbit coupling, so its gap with that may be too wide.", "Spin–orbit coupling narrows the gap in r²SCAN little, if at all. In our tests on such compounds of Pb, Bi or Po, that gap was typically 20 to 30% narrower than HSE06's, which may itself be too wide."]}, "run_times": {"this_property": ["r²SCAN single point with electric field gradients (24 atoms, 84 k-points): 85 s on 4 vCPUs (Intel Xeon).", "r²SCAN single point (24 atoms, 84 k-points): 50 s on 16 vCPUs (Intel Xeon).", "Together these used 19 vCPU-minutes."]}}